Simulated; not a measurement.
{"formula": "Ta2P", "space_group": "Pnnm", "property": "relaxed structure and formation energy", "method": {"name": "r²SCAN", "program": "dft", "known_error": "On compounds other than oxides and halides in our tests, it missed measured formation enthalpies by 0.06 eV per atom and volumes by 1.6% on average. Its competing phases and elements may have used any of our builds. Put on one zero, their energies agreed within 0.13 meV per atom in nine of ten, but about one magnetic run in fifty ended in another state."}, "notes": ["A learned potential took the relaxation's first steps, and DFT finished it. No distortion of lower symmetry was looked for, except any that an order of spins or orbitals brings, so the crystal may be unstable against one.", "The values with spin–orbit coupling rest on a further run, with no atom moved. All the others leave it out.", "The hull is built from a list of measured and predicted phases of these elements, in the same method. Most of those were relaxed by a learned potential and then loosely by DFT, which in a few left the potential's cell as it was.", "In our tests the cohesive energies of 22 transition metals missed by 0.4 eV per atom on average, and a compound carries its elements' errors in proportion.", "The states at the Fermi level are averaged over about 0.1 eV.", "A label such as Ta1 counts that element's sites, in the structure's order.", "The formation energy is relative to bcc Ta and black P (measured enthalpies usually start from red P or else from white P, which lies higher)."], "structure": {"cell": {"a": 11.572, "b": 14.433, "c": 3.406}, "sites": [["Ta", "4g", 0.0294, 0.1098, 0], ["Ta", "4g", 0.088, 0.5798, 0], ["Ta", "4g", 0.3049, 0.7055, 0], ["Ta", "4g", 0.3487, 0.4774, 0], ["Ta", "4g", 0.3788, 0.9228, 0], ["Ta", "4g", 0.4201, 0.2451, 0], ["P", "4g", 0.076, 0.2951, 0], ["P", "4g", 0.1851, 0.8486, 0], ["P", "4g", 0.2548, 0.084, 0]], "relaxed_in": "r²SCAN", "before_relaxation": {"source": "a calculated one from the Materials Project", "space_group": "Pnnm", "cell": {"a": 11.578, "b": 14.446, "c": 3.408}, "sites": [["Ta", "4g", 0.0296, 0.1098, 0], ["Ta", "4g", 0.088, 0.5799, 0], ["Ta", "4g", 0.3045, 0.7052, 0], ["Ta", "4g", 0.349, 0.477, 0], ["Ta", "4g", 0.3785, 0.9225, 0], ["Ta", "4g", 0.421, 0.2453, 0], ["P", "4g", 0.0766, 0.295, 0], ["P", "4g", 0.1849, 0.8483, 0], ["P", "4g", 0.2548, 0.0835, 0]]}}, "values": {"formation_energy_eV_per_atom": -0.817, "energy_above_hull_meV_per_atom": 0, "cohesive_energy_eV_per_atom": 7.25, "band_gap_eV": 0.0, "states_at_fermi_level_per_eV_per_atom": 0.39, "unenhanced_sommerfeld_coefficient_mJ_per_K2_per_mol_of_atoms": 0.91, "density_g_per_cm3": 13.76, "volume_Å3_per_atom": 15.8, "magnetic_order": "none", "formation_energy_with_spin_orbit_eV_per_atom": -0.823, "band_gap_with_spin_orbit_eV": 0.0, "states_at_fermi_level_with_spin_orbit_per_eV_per_atom": 0.39, "dimensions_of_bonding": 3, "is_polar": false, "nearest_neighbours_Å": {"Ta–P": 2.48}, "neighbours": {"Ta1": "3 P (1 at 2.55, 1 at 2.63 and 1 at 2.73 Å) and 11 Ta at 2.91 to 3.41 Å", "Ta2": "3 P (2 at 2.49 and 1 at 2.62 Å) and 11 Ta at 2.86 to 3.41 Å", "Ta3": "5 P (1 at 2.49 and 4 at 2.54 Å) and 10 Ta at 2.91 to 3.41 Å", "Ta4": "4 P (2 at 2.55 and 2 at 2.59 Å) and 12 Ta at 2.92 to 3.56 Å", "Ta5": "4 P (1 at 2.48, 2 at 2.56 and 1 at 2.73 Å) and 11 Ta at 2.86 to 3.58 Å", "Ta6": "5 P (2 at 2.55, 2 at 2.57 and 1 at 3.01 Å) and 11 Ta at 2.93 to 3.45 Å", "P1": "8 Ta at 2.54 to 2.73 Å", "P2": "7 Ta at 2.48 to 2.57 Å", "P3": "9 Ta at 2.49 to 3.01 Å"}, "lowest_mixture_of_other_formulas": [{"formula": "Ta3P", "space_group": "P4_2/nbc", "share_of_atoms": 0.667, "formation_energy_eV_per_atom": -0.669, "structure_is_from": "the Materials Project"}, {"formula": "TaP", "space_group": "I4_1md", "share_of_atoms": 0.333, "formation_energy_eV_per_atom": -1.028, "structure_is_from": "the Materials Project"}], "energy_above_that_mixture_meV_per_atom": -28}, "notes_on_the_results": {"notes": ["Through its 3 to 5 P, each Ta shares a face with 0 to 1 Ta, edges with 3 to 11 Ta, and corners with 12 to 19 Ta (Ta–P–Ta 66 to 142°).", "Learned potentials relaxed some other structures of this formula and put them higher, and DFT didn't calculate them. The nearest is in space group Pnma, and is estimated to lie about 65 meV per atom higher.", "The relaxed crystal is itself among the listed phases, one from the Materials Project, and the Materials Project or the COD lists a sample in its space group.", "No lower state came from starting with parallel spins."]}, "run_times": {"relaxation_and_ground_state": ["The learned potential PET-MAD, first guess at the structure, which DFT may not use (36 atoms): 13 s on 4 vCPUs (Intel Xeon).", "r²SCAN single point, 5 runs (36 atoms): from 15 s (72 k-points, light settings) to 36 s (180 k-points) on 16 vCPUs (AMD EPYC), summing to 2.1 min.", "r²SCAN relaxation (36 atoms, 84 k-points, 6 steps): 47 s on 16 vCPUs (AMD EPYC).", "r²SCAN single point with band energies (36 atoms, 108 k-points, bands at 100 k-points): 60 s on 16 vCPUs (AMD EPYC).", "r²SCAN single point with density of states (36 atoms, 40 k-points, 320-point k-mesh for the density of states): 29 s on 16 vCPUs (AMD EPYC).", "r²SCAN+SOC single point with density of states (36 atoms, 40 k-points, 320-point k-mesh for the density of states): 3.0 min on 16 vCPUs (AMD EPYC).", "Together these used 2.0 vCPU-hours."]}}